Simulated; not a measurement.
{"formula": "Li5VCl8", "space_group": "Cmmm", "property": "band gap", "method": {"name": "HSE06, without phonons or spin–orbit coupling", "program": "dft", "known_error": "In our tests on 44 magnetic insulators of 3d metals, HSE06 missed the measured gap, mostly an edge of absorption, by 0.7 eV on average, and was usually too wide."}, "notes": ["Whether the gap is direct is judged in the zone of the magnetic cell, which is twice as large as the crystal's primitive cell and folds its bands.", "Excitations within a partly filled d shell can absorb light far below this gap.", "The remaining notes are on the crystal's structure and ground state.", "r²SCAN+U can choose the wrong magnetic order, or give one to a crystal that really has none."], "caution": "The crystal's structure or ground state is in some doubt; see the notes after the results.", "values": {"band_gap_eV": 3.08, "gap_type": "direct", "least_direct_gap_eV": 3.08, "sizes_of_the_largest_moments_within_atomic_spheres_μB": {"V": 1.76}}, "structure": {"cell": {"a": 7.199, "b": 10.332, "c": 7.21}, "sites": [["Li", "2a", 0, 0, 0], ["Li", "8m", 0.25, 0.25, 0.2363], ["V", "2d", 0, 0, 0.5], ["Cl", "4i", 0, 0.2438, 0], ["Cl", "4j", 0, 0.2357, 0.5], ["Cl", "8o", 0.2335, 0, 0.2668]], "relaxed_in": "r²SCAN+U (U = 1 eV on V)", "starting_structure": "a calculated one, made by putting other elements into a structure from the Materials Project or the Crystallography Open Database and relaxing it with the learned potential PET-OMat"}, "ground_state": {"method": "r²SCAN+U", "program": "dft", "energy_above_hull_meV_per_atom": 0, "band_gap_eV": 1.7, "magnetic_order": "antiferromagnetic", "kind_of_order_is_decided_in_this_method": false}, "notes_on_the_results": {"notes": ["The remaining notes are on the crystal's structure and ground state.", "The magnetic order is undecided, since the lowest states are too close to rank with confidence.", "The gap depends on the order: in r²SCAN+U and on the same k-points, another state, with a net moment of 2.0 μB per formula unit, has a gap that is 0.14 eV narrower."]}, "run_times": {"this_property": ["HSE06 single point with band energies (28 atoms, 16 k-points, bands at 4 k-points, spin-polarised): 49 s on 16 vCPUs (Intel Xeon)."]}}